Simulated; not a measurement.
{"formula": "CaLaPd5Sb2", "space_group": "P4/mmm", "property": "plasma frequency and Fermi velocity", "method": {"name": "r²SCAN", "program": "The DFT code and BoltzTraP2 26.3.1", "known_error": "In our tests on 28 metals, its plasma frequencies missed the measured ones by 13% in the median and were mostly too high, most of all in the magnets Fe and FeSn, at 1.7 and 2.6 times the measured."}, "notes": ["BoltzTraP2 interpolated the bands from 720 irreducible k-points. The sums over the Fermi surface are at 300 K, without spin–orbit coupling. The plasma frequency is Drude's, unscreened. All electrons are taken to have one mean free path λ, which isn't calculated. Correlations that make electrons heavier are left out."], "structure": {"cell": {"a": 4.626, "c": 8.698}, "sites": [["Ca", "1a", 0, 0, 0], ["La", "1b", 0, 0, 0.5], ["Pd", "1c", 0.5, 0.5, 0], ["Pd", "4i", 0, 0.5, 0.2027], ["Sb", "2h", 0.5, 0.5, 0.3346]], "relaxed_in": "r²SCAN", "starting_structure": "a calculated one from the Alexandria database"}, "values": {"plasma_frequency_eV": 3.63, "rms_fermi_velocity_1e5_m_per_s": 6.82, "resistivity_times_mean_free_path_1e-16_ohm_m2": 26.7, "lowest_plasma_frequency_eV": 3.49, "highest_plasma_frequency_eV": 3.88, "resistivity_times_mean_free_path_along_best_axis_1e-16_ohm_m2": 24.6, "resistivity_times_mean_free_path_along_worst_axis_1e-16_ohm_m2": 27.9}, "ground_state": {"method": "r²SCAN", "program": "dft", "energy_above_hull_meV_per_atom": 102, "magnetic_order": "none"}, "notes_on_the_results": {"notes": ["The plasma frequency is 3.49 eV in the ab plane and 3.88 along c, with a root mean square of 3.63. On their own k-mesh, these sums have 0.22 states per eV and atom at the Fermi level.", "The resistivity times λ is 27.9 × 10⁻¹⁶ Ω m² in the ab plane and 24.6 along c, with a harmonic mean of 26.7."]}, "run_times": {"this_property": ["r²SCAN single point with band energies (9 atoms, 216 k-points, bands at 50 k-points): 21 s on 4 vCPUs (Intel Xeon).", "r²SCAN single point with band energies, 6 runs (9 atoms, 216 k-points): from 12 s to 32 s (both of those: bands at 320 k-points) on 16 vCPUs, summing to 2.2 min.", "BoltzTraP2, band interpolation and Boltzmann transport, 4 runs (9 atoms, 6 bands): from 5 s (50 irreducible k-points) to 12 s (720 irreducible k-points) on 4 vCPUs (AMD EPYC), summing to 32 s.", "Together these used 39 vCPU-minutes."]}}